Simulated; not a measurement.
{"formula": "Li8PtO6", "space_group": "R-3", "property": "lattice thermal conductivity", "of": {"temperature_K": 600}, "method": {"name": "the phonons' Boltzmann equation with three-phonon, four-phonon and isotope scattering, and wave-like tunnelling between branches, on forces from r²SCAN", "program": "The DFT code, phono3py 4.13 and FourPhonon 1.3, with our own scripts for the force constants", "known_error": "In our tests near 300 K, some in PBEsol, crystals that were too anharmonic for this method or had imaginary modes came out at 0.3 to 4 times the measured value."}, "notes": ["The crystal is taken as perfectly ordered, and any mixing of its elements on one kind of site, as in a solid solution, would usually lower the conductivity, and greatly if their masses differ widely.", "An element's sites are numbered in the order in which the structure lists them.", "Wavevectors q are in the reciprocal axes of the conventional cell.", "The values leave out spin–orbit coupling.", "The remaining notes are on the crystal's structure and ground state.", "In our tests on compounds of Rh, Ir, Pd, Pt or Au with oxygen or a halogen, the gap in r²SCAN was typically 30 to 50% narrower than HSE06's, which may itself be too wide."], "caution": "Some of these results are doubtful; see the notes after them.", "values": {"conductivity_W_per_m_K": null}, "structure": {"cell": {"a": 5.391, "c": 14.95}, "sites": [["Li", "6c", 0, 0, 0.3424], ["Li", "18f", 0.0172, 0.3158, 0.2158], ["Pt", "3a", 0, 0, 0], ["O", "18f", 0.0122, 0.3168, 0.0803]], "relaxed_in": "r²SCAN", "starting_structure": "a calculated one from the Materials Project"}, "ground_state": {"method": "r²SCAN", "program": "dft", "energy_above_hull_meV_per_atom": 0, "magnetic_order": "none"}, "notes_on_the_results": {"notes": ["The conductivity isn't settled, since at 600 K the calculated widths of its phonons are on average 10.2% of their frequencies, and we trust this perturbation theory only up to 8%. Without four-phonon scattering, whose calculated rates are unsure once they are so high, the mean width would be 6.2%. The fitted force constants give no imaginary phonon.", "The solution itself came to 3.02 W/(m K), as a mean over directions. That and the figures below may be far off, and count as no values. In our tests, crystals that were too anharmonic mostly came out at 0.4 to 0.9 times their measured conductivities, but CuI at 4 times. The force constants were fitted to the forces in 92 randomly displaced supercells, with Born charges found by perturbation theory with r²SCAN.", "By direction, the solution came to 2.92 W/(m K) in the plane of a and b, and 3.23 along c.", "The heat capacity is 4.51 MJ/(m³ K). In displacements as large as classical thermal motion's, the cubic forces are 26% of the harmonic ones. The strongest bonds set that figure, which says little of a loosely held atom. Over all the modes, most of which carry little heat, the phonons' widths are on average 10.2% of their frequencies, and would be 6.2% without four-phonon scattering. Four-phonon collisions make 18% of the scattering of those that carry the heat.", "Half of the heat is carried by phonons below 76 cm⁻¹, and nine tenths below 348, in a spectrum that reaches 767. Half is carried by free paths of over 10 nm, in modes that hold 0.49% of the heat capacity. Half is carried by phonons that are faster than 3.6 km/s, and half by those that live longer than 2.5 ps. These medians follow whichever modes still carry the heat, so more scattering can raise them.", "By frequency, in steps of 100 cm⁻¹ from zero, the shares of the heat are 69, 16, 3, 4, 3 and 3%, with 3% above 600. By branch, counted from the lowest at each wavevector, the first 6 carry 26, 35, 23, 0, 0 and 1%, and the other 39 together 14%.", "These are the 8 modes with the largest shares of the heat on this mesh of 441 wavevectors, each with its number of equivalent wavevectors, its frequency, speed and lifetime, and their joint share: branch 2 at q = (1/7, 0, 0), ×6, 45 cm⁻¹, 4.2 km/s, 9.7 ps, 8.5%; branch 3 at q = (1/7, 0, 0), ×6, 65 cm⁻¹, 5.9 km/s, 3.4 ps, 5.8%; branch 3 at q = (0, 1/7, 1/3), ×6, 81 cm⁻¹, 5.7 km/s, 2.7 ps, 3.4%; branch 3 at q = (1/7, 0, 1/3), ×6, 82 cm⁻¹, 5.9 km/s, 2.5 ps, 3.4%; branch 1 at q = (0, 1/7, 1/3), ×6, 46 cm⁻¹, 3.6 km/s, 6.0 ps, 3.1%; branch 1 at q = (1/7, 0, 0), ×6, 35 cm⁻¹, 3.4 km/s, 5.6 ps, 3.1%; branch 2 at q = (0, 1/7, 1/3), ×6, 49 cm⁻¹, 4.1 km/s, 4.7 ps, 3.1%; branch 2 at q = (0, 0, 1/3), ×2, 31 cm⁻¹, 4.2 km/s, 14 ps, 3.0%. The modes nearest Γ also stand for the longer waves that the mesh misses, so their shares, and those of the lowest frequencies, depend on the mesh. The four-phonon rates are sampled at random, so the lifetime and share of a mode that is scattered mostly that way can be far off.", "It would be 15% higher without four-phonon scattering, the same with one isotope of each element, and the same by relaxation times, which treat every collision as resisting the flow. Tunnelling between modes gives 40% of it, or 1.2 W/(m K), which is left out of the shares of the heat above. Our own correction for the longest sound waves, which phono3py's mesh samples poorly, gives 11% of the conductivity. In grains of 100 nm, whose walls scatter every phonon, it is 2.76 W/(m K), or 91% as much. That includes 1.2 W/(m K) of tunnelling, which was calculated again with the walls' scattering added to the modes' widths. Of the heat in those grains, tunnelling aside, half is carried below 82 cm⁻¹ and nine tenths below 395, and the lowest three branches carry 81%. With tunnelling, the conductivity within such a grain is 2.68 W/(m K) along a, 2.68 along b and 2.92 along c. Tunnelling isn't calculated again for the mean values without four-phonon scattering and with one isotope of each element, but is held at 1.2 W/(m K).", "By the fitted force constants, the lowest optical mode at Γ is 197 cm⁻¹, with 54% of its kinetic energy on Li (38% on Li1 and 16% on Li2) and 46% on O; and the lowest mode of the waves that double the cell, at q = (1/2, 0, 1/2), is 90 cm⁻¹, with 60% of its kinetic energy on Pt, 24% on O and 16% on Li. A mode can be low because its atoms are heavy, so these shares needn't show which atom is held most loosely.", "At 600 K its phonons are strongly damped. Heat then also shifts their frequencies, which is left out, and can change the value by a third or more.", "A separate calculation of its harmonic spectrum, by frozen waves, found no imaginary mode at its own wavevectors."]}, "run_times": {"this_property": ["Drawing of randomly displaced supercells: 2 s on 4 vCPUs (AMD EPYC).", "r²SCAN single point, 72 runs: from 5 s (75 atoms, 6 k-points) to 10 s (75 atoms, 9 k-points) on 16 vCPUs, summing to 8.9 min.", "r²SCAN single point, 24 runs: from 6 s (45 atoms, 9 k-points) to 17 s (60 atoms, 9 k-points) on 4 vCPUs (AMD EPYC), summing to 4.9 min.", "r²SCAN DFPT permittivity and Born charges with their ground state (15 atoms, 5×5×5 k-mesh, further k-points of its own for the field's response): 9 s on 16 vCPUs (AMD EPYC).", "phono3py and FourPhonon, phonon Boltzmann transport with three-phonon scattering and randomly sampled four-phonon processes, after a fit of force constants to given forces (15 atoms, 441 three-phonon q-points): 5.2 min on 16 vCPUs (AMD EPYC).", "Together these used 4.1 vCPU-hours."]}}